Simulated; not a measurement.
{"formula": "MnGeF6", "space_group": "Fm-3m", "property": "relaxed structure and formation energy", "method": {"name": "r²SCAN+U (U = 1.7 eV on Mn)", "program": "dft", "known_error": "On oxides and halides with a U in our tests, it missed measured formation enthalpies by 0.03 eV per atom and volumes by 1% on average. Its competing phases and elements may have used any of our builds. Put on one zero, their energies agreed within 0.13 meV per atom in nine of ten, but about one magnetic run in fifty ended in another state."}, "notes": ["A learned potential took the relaxation's first steps, and DFT finished it. No distortion of lower symmetry was looked for, except any that an order of spins or orbitals brings, so the crystal may be unstable against one.", "The hull is built from a list of measured and predicted phases of these elements, in the same method. Most of those were relaxed by a learned potential and then loosely by DFT, which in a few left the potential's cell as it was.", "The energies of the metals with a U, and of O₂, F₂ and Cl₂, each have a shift that is fitted to measured formation enthalpies.", "In our tests on fluorides of Cr and Co, the method favoured the metal's higher valence by about 0.2 eV per metal atom, which bears on the energy above the hull.", "The formation energy is relative to Mn's fitted energy, diamond Ge and F₂'s fitted energy.", "Its gap is called direct or indirect in the zone of the magnetic cell, which is twice as large as the crystal's primitive cell and folds its bands.", "In our tests on five chlorides and bromides, the gap in r²SCAN with a U was up to 1.5 eV too narrow. We have tested no fluoride, whose gap may be several eV too narrow.", "r²SCAN+U can choose the wrong magnetic order, or give one to a crystal that really has none."], "values": {"formation_energy_eV_per_atom": -2.803, "energy_above_hull_meV_per_atom": 17, "band_gap_eV": 3.87, "gap_is_direct": true, "least_direct_gap_eV": 3.87, "density_g_per_cm3": 3.38, "volume_Å3_per_atom": 14.84, "magnetic_order": "antiferromagnetic", "kind_of_order_is_decided_in_this_method": true, "net_moment_μB_per_formula_unit": 0.0, "dimensions_of_bonding": 3, "is_polar": false, "nearest_neighbours_Å": {"Ge–F": 1.8, "Mn–F": 2.1}, "neighbours": {"Mn": "6 F at 2.10 Å [MnF₆ octahedron]", "Ge": "6 F at 1.80 Å [GeF₆ octahedron]", "F": "1 Ge at 1.80 Å and 1 Mn at 2.10 Å (Ge–F–Mn 180°)"}, "shortest_distances_of_other_pairs_Å": {"Mn–Ge": 3.9}, "lowest_mixture_of_other_formulas": [{"formula": "GeF4", "space_group": "Cmce", "share_of_atoms": 0.625, "formation_energy_eV_per_atom": -2.549, "structure_is_from": "our own calculations"}, {"formula": "MnF2", "space_group": "P4_2/mnm", "share_of_atoms": 0.375, "formation_energy_eV_per_atom": -2.953, "structure_is_from": "the Materials Project"}], "energy_above_that_mixture_meV_per_atom": -103}, "structure": {"cell": {"a": 7.803}, "sites": [["Mn", "4a", 0, 0, 0], ["Ge", "4b", 0.5, 0.5, 0.5], ["F", "24e", 0.2696, 0, 0]], "relaxed_in": "r²SCAN+U (U = 1.7 eV on Mn)", "before_relaxation": {"source": "a calculated one, made by putting other elements into a structure from the Materials Project or the Crystallography Open Database and relaxing it with the learned potential PET-OMat", "space_group": "Fm-3m", "cell": {"a": 7.91}, "sites": [["Mn", "4a", 0, 0, 0], ["Ge", "4b", 0.5, 0.5, 0.5], ["F", "24e", 0.2687, 0, 0]]}}, "notes_on_the_results": {"notes": ["Through its 6 F, Mn shares corners with 6 Ge. Through its 6 F, Ge shares corners with 6 Mn.", "The crystal lies 17 meV per atom above another structure of this formula, one built by analogy with a form of MnSnF₆, in space group R-3. That structure has a formation energy of −2.821 eV per atom and 12.8 Å³ per atom, and is listed with 8 atoms in its primitive cell. On its own mesh of k-points, that structure's gap is 3.8 eV in r²SCAN+U (a full calculation may find another magnetic order, and a gap that differs by about 1 eV).", "The GeF₄ in the mixture lies 4 meV per atom below a measured form, which is in space group I-43m (COD 1530188).", "Occupations of the d shells' natural orbitals, out of 1 for each spin, with U = 1.7 eV on Mn: Mn, majority 1.00 × 3, 0.99 × 2 and minority 0.06 × 2, 0.02 × 3."]}, "run_times": {"relaxation_and_ground_state": ["r²SCAN+U single point, 7 runs (spin-polarised): from 4 s (8 atoms, 4×4×4 k-mesh) to 19 s (16 atoms, 32 k-points, light settings) on 4 vCPUs, summing to 72 s.", "r²SCAN+U relaxation (8 atoms, 4×4×4 k-mesh, spin-polarised, 6 steps): 13 s on 4 vCPUs (Intel Xeon Platinum 8375C).", "r²SCAN+U single point with band energies (16 atoms, 216 k-points, bands at 48 k-points, spin-polarised): 55 s on 4 vCPUs (Intel Xeon Platinum 8375C).", "r²SCAN+U single point with band energies (16 atoms, 216 k-points, bands at 4 k-points, spin-polarised): 13 s on 16 vCPUs (Intel Xeon).", "Together these used 13 vCPU-minutes."]}}